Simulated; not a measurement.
{"formula": "Ni5Si3", "space_group": "Cmmm", "property": "electric field gradients and quadrupole couplings", "method": {"name": "r²SCAN", "program": "our DFT code", "known_error": "In our tests on 74 crystals, 83 quadrupole couplings of various elements lay typically 10% from the measured ones, and within 25% four times in five, though small ones can be far off."}, "notes": ["The gradients are for atoms at rest. Vzz is the tensor's principal value of largest size. A coupling is the size of eQVzz/h, for the isotope's tabulated quadrupole moment Q (Stone, IAEA, INDC(NDS)-0833, 2021). A site's number counts its element's sites in the structure's order."], "caution": "Some of these results are doubtful; see the notes after them.", "structure": {"cell": {"a": 6.326, "b": 7.34, "c": 3.676}, "sites": [["Ni", "2a", 0, 0, 0], ["Ni", "4e", 0.25, 0.25, 0], ["Ni", "4h", 0.2965, 0, 0.5], ["Si", "2b", 0.5, 0, 0], ["Si", "4j", 0, 0.2081, 0.5]], "relaxed_in": "r²SCAN", "starting_structure": "a calculated one from the Alexandria database"}, "values": {"sites": {"Ni1": {"Vzz_1e21_V_per_m2": 1.98, "asymmetry": 0.48, "Vzz_axis": "along c", "isotope": "61Ni", "quadrupole_coupling_size_MHz": 7.75, "highest_NQR_line_MHz": 4.02}, "Ni2": {"Vzz_1e21_V_per_m2": -5.31, "asymmetry": 0.25, "Vzz_axis": "at 21° to its shortest bond (to Ni)", "isotope": "61Ni", "quadrupole_coupling_size_MHz": 20.8, "highest_NQR_line_MHz": 10.5}, "Ni3": {"Vzz_1e21_V_per_m2": -1.09, "asymmetry": 0.3, "Vzz_axis": "along c", "isotope": "61Ni", "quadrupole_coupling_size_MHz": 4.27, "highest_NQR_line_MHz": 2.17}, "Si1": {"Vzz_1e21_V_per_m2": 3.81, "asymmetry": 0.09}, "Si2": {"Vzz_1e21_V_per_m2": 1.77, "asymmetry": 0.96}}}, "ground_state": {"method": "r²SCAN", "program": "our DFT code", "energy_above_hull_meV_per_atom": 57, "magnetic_order": "none"}, "notes_on_the_results": {"notes": ["By Löwdin's projections, Ni1's d orbitals hold 8.92 electrons, and dxy + dx²−y² − (dxz + dyz)/2 − dz² is +0.01, with z along the axis of Vzz; Ni2's d orbitals hold 8.92 electrons, and dxy + dx²−y² − (dxz + dyz)/2 − dz² is −0.06, with z along the axis of Vzz; Ni3's d orbitals hold 8.92 electrons, and dxy + dx²−y² − (dxz + dyz)/2 − dz² is −0.01, with z along the axis of Vzz. These counts move charge from anions to cations, so they compare only between sites with like neighbours, and to about 0.03 electron. A positive imbalance makes Vzz more positive, but uneven p orbitals, which aren't counted, often outweigh it.", "The gradient at Ni1, Ni2 and Ni3 is less sure than the known error says. In our repeats of gradients over 0.3 × 10²¹ V/m² that passed our other checks, our DFT code's and VASP's sizes differed by over a quarter at 17 of 48 sites of Ni and 12 of 44 of Ir, against 4% of all others.", "At Si1 and Si2, a coarser mesh of k-points may change the gradient by up to a quarter, or by 0.04 × 10²¹ V/m² where it is small.", "Where the asymmetry is near 1, Vzz's sign and axis say little.", "The remaining notes are on the crystal's structure and ground state.", "Another structure of this formula, one built by analogy with a form of Ni₅Ge₃, in space group C2/c, lies 29 meV per atom below the crystal."]}, "run_times": {"this_property": ["Our DFT code, r²SCAN single point with electric field gradients, 2 runs (8 atoms): 15 s (2,016 k-points) and 27 s (4,704 k-points) on 16 vCPUs (AMD EPYC).", "Our DFT code, r²SCAN single point (8 atoms, 1,000 k-points): 33 s on 4 vCPUs (AMD EPYC).", "Together these used 13 vCPU-minutes."]}}